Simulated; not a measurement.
{"formula": "Ca2Ni3PtP4", "space_group": "P-4m2", "property": "electric field gradients and quadrupole couplings", "method": {"name": "r²SCAN", "program": "our DFT code", "known_error": "In our tests on 74 crystals, 83 quadrupole couplings of various elements lay typically 10% from the measured ones, and within 25% four times in five, though small ones can be far off."}, "notes": ["The gradients are for atoms at rest. Vzz is the tensor's principal value of largest size. A coupling is the size of eQVzz/h, for the isotope's tabulated quadrupole moment Q (Stone, IAEA, INDC(NDS)-0833, 2021). A site's number counts its element's sites in the structure's order.", "Spin–orbit coupling is left out, which can move the gradients at and beside Pt. In our tests it moved some heavy elements' by next to nothing, and Bi's in Bi₂Se₃ by over half."], "caution": "Some of these results are doubtful; see the notes after them.", "structure": {"cell": {"a": 4.004, "c": 9.327}, "sites": [["Ca", "2g", 0, 0.5, 0.2595], ["Ni", "1a", 0, 0, 0], ["Ni", "2g", 0, 0.5, 0.6144], ["Pt", "1b", 0.5, 0.5, 0], ["P", "1c", 0.5, 0.5, 0.5], ["P", "1d", 0, 0, 0.5], ["P", "2g", 0, 0.5, 0.8559]], "relaxed_in": "r²SCAN", "starting_structure": "a calculated one from the Alexandria database"}, "values": {"sites": {"Ca": {"Vzz_1e21_V_per_m2": -0.12, "asymmetry": 0.11, "Vzz_axis": "at right angles to c", "isotope": "43Ca", "quadrupole_coupling_size_MHz": 0.117, "highest_NQR_line_MHz": 0.025}, "Ni1": {"Vzz_1e21_V_per_m2": 0.88, "asymmetry": 0.0, "isotope": "61Ni", "quadrupole_coupling_size_MHz": 3.44, "highest_NQR_line_MHz": 1.72}, "Ni2": {"Vzz_1e21_V_per_m2": -1.39, "asymmetry": 0.37, "isotope": "61Ni", "quadrupole_coupling_size_MHz": 5.45, "highest_NQR_line_MHz": 2.79}, "Pt": {"Vzz_1e21_V_per_m2": null}, "P1": {"Vzz_1e21_V_per_m2": -5.52, "asymmetry": 0.0}, "P2": {"Vzz_1e21_V_per_m2": -5.61, "asymmetry": 0.0}, "P3": {"Vzz_1e21_V_per_m2": 1.61, "asymmetry": 0.08}}}, "ground_state": {"method": "r²SCAN", "program": "our DFT code", "energy_above_hull_meV_per_atom": 90, "magnetic_order": "none"}, "notes_on_the_results": {"notes": ["In 10²¹ V/m², Vzz comes out as −5.99 (asymmetry 0.00) at Pt. That isn't given as a value, since it's what is left of large parts that cancel, on which our codes have disagreed.", "Among the atoms of Ca, Vzz lies along 2 different directions.", "The gradient at Ni1 and Ni2 is less sure than the known error says. In our repeats of gradients over 0.3 × 10²¹ V/m² that passed our other checks, our DFT code's and VASP's sizes differed by over a quarter at 17 of 48 sites of Ni and 12 of 44 of Ir, against 4% of all others.", "At Ni1, Ni2, P1, P2 and P3, a coarser mesh of k-points may change the gradient by up to a quarter, or by 0.04 × 10²¹ V/m² where it is small."]}, "run_times": {"this_property": ["Our DFT code, r²SCAN single point with electric field gradients (10 atoms, 2,700 k-points): 36 s on 16 vCPUs (AMD EPYC).", "Our DFT code, r²SCAN single point with electric field gradients (10 atoms, 1,210 k-points): 56 s on 4 vCPUs (AMD EPYC).", "Together these used 13 vCPU-minutes."]}}